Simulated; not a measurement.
{"formula": "RbSr(BH4)3", "space_group": "Pna2_1", "property": "effective masses", "method": {"name": "r²SCAN without spin–orbit coupling or phonons, as the bare bands' conductivity masses, averaged over each edge's carriers at 300 K", "program": "The DFT code and BoltzTraP2 26.3.1", "known_error": "We have no test on bands as narrow as its holes', whose masses depend strongly on the functional, and whose real carriers often hop as small polarons, while in our tests the electrons' masses of 12 semiconductors were 8% off HSE06's."}, "notes": ["A carrier's mass is the harmonic mean over directions.", "The distance to the next band is the least at one k-point, among the states within 0.1 eV of the edge.", "The remaining notes are on the crystal's structure and ground state.", "The gap in r²SCAN is typically 20 to 30% too narrow, by our tests."], "caution": "The crystal's structure or ground state is in some doubt; see the notes after the results.", "structure": {"cell": {"a": 8.123, "b": 8.008, "c": 11.738}, "sites": [["Rb", "4a", 0.027, -0.0032, -0.052], ["Sr", "4a", 0.022, 0.4949, 0.2047], ["B", "4a", 0.0325, 0.5661, 0.4587], ["B", "4a", 0.1644, 0.1765, 0.6714], ["B", "4a", 0.3083, 0.6892, 0.7482], ["H", "4a", 0.062, 0.3468, 1.0139], ["H", "4a", 0.0211, 0.1989, 0.6452], ["H", "4a", 0.1359, 0.5023, 0.5204], ["H", "4a", 0.1035, 0.654, 0.3892], ["H", "4a", -0.0467, 0.4549, 0.4141], ["H", "4a", 0.0478, 0.1782, 0.2191], ["H", "4a", 0.2949, 0.791, 0.8256], ["H", "4a", 0.226, 0.7346, 0.6668], ["H", "4a", 0.2193, 0.2935, 0.726], ["H", "4a", 0.2524, 0.6582, 0.0852], ["H", "4a", 0.1702, 0.0503, 0.7293], ["H", "4a", 0.2336, 0.053, 0.2827]], "relaxed_in": "r²SCAN", "starting_structure": "a calculated one from the Materials Project"}, "values": {"electron_mass_mₑ": 0.94, "electron_masses_by_direction_mₑ": {"along c": 0.67, "along b": 1.1, "along a": 1.2}, "electron_density_of_states_mass_mₑ": 0.92, "effective_density_of_conduction_states_at_300_K_per_cm3": 2.2e+19, "conduction_bottom_at": "Γ", "distance_to_the_next_conduction_band_eV": 0.08, "hole_mass_mₑ": 5.2, "hole_masses_by_direction_mₑ": {"along b": 3.8, "along a": 4.2, "along c": 14}, "hole_density_of_states_mass_mₑ": 11, "effective_density_of_valence_states_at_300_K_per_cm3": 8.7e+20, "valence_top_at": "Γ", "distance_to_the_next_valence_band_eV": 0.0}, "ground_state": {"method": "r²SCAN", "program": "dft", "energy_above_hull_meV_per_atom": 0, "magnetic_order": "none"}, "notes_on_the_results": {"notes": ["The remaining notes are on the crystal's structure and ground state.", "The crystal's relaxation moved far from the starting structure."]}, "run_times": {"this_property": ["r²SCAN single point with band energies, 7 runs (68 atoms, 18 k-points): from 16 s (bands at 1 k-point) to 2.0 min (bands at 320 k-points) on 16 vCPUs (AMD EPYC), summing to 7.6 min.", "BoltzTraP2, band interpolation and Boltzmann transport (68 atoms, 17 bands, 376 irreducible k-points): 6 s on 4 vCPUs (AMD EPYC).", "Together these used 2.0 vCPU-hours."]}}